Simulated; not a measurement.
{"formula": "GdFe3(BO3)4", "space_group": "R32", "property": "relaxed structure and ground state", "method": {"name": "r²SCAN0", "program": "dft", "in_general": "The crystal is relaxed with density functional theory in a plane-wave PAW code, using r²SCAN0, a hybrid of r²SCAN with a quarter of exact exchange, with spin. DFT starts from a learned potential's guess (PET-MAD or PET-OMat) where that lies near the starting structure, and from the starting structure too where the guess goes far. A few collinear magnetic orders are tried wherever a moment survives, and the relaxation keeps the starting symmetry unless such an order lowers it. All this is at 0 K, for perfectly ordered crystals, without zero-point energy, spin–orbit coupling, a Hubbard U or long-range dispersion forces. Here r²SCAN relaxes each crystal first and searches its magnetic orders. r²SCAN0 then relaxes it again on a coarser k-mesh, and its energy is corrected to the usual mesh by the change that r²SCAN shows between the two. In HSE06, where we tested it, that leaves an error of about 2 meV per atom in an insulator, and up to 20 in a metal. Where both functionals give a crystal no moments and a gap of over 0.15 eV, and r²SCAN shows that the coarser mesh displaces its structure, that is corrected in the same way."}, "values": {"volume_Å3_per_atom": 9.87, "density_g_per_cm3": 4.71, "formation_energy_eV_per_atom": -2.609, "band_gap_eV": 5.28, "least_direct_gap_eV": 5.28, "magnetic_order": "antiferromagnetic", "net_spin_moment_μB_per_formula_unit": 0.0, "largest_atomic_spin_moment_μB": 6.93}, "structure": {"cell": {"a": 9.517, "c": 7.553}, "sites": [["Gd", "3a", 0, 0, 0], ["Fe", "9d", 0.5496, 0, 0], ["B", "3b", 0, 0, 0.5], ["B", "9e", 0.448, 0, 0.5], ["O", "9e", 0.5916, 0, 0.5], ["O", "9e", 0.856, 0, 0.5], ["O", "18f", 0.0248, 0.2124, 0.1829]], "relaxed_in": "r²SCAN0", "starting_structure": "a measured one from the Crystallography Open Database", "before_relaxation": {"space_group": "R32", "cell": {"a": 9.52, "c": 7.544}, "sites": [["Gd", "3a", 0, 0, 0], ["Fe", "9d", 0.5499, 0, 0], ["B", "3b", 0, 0, 0.5], ["B", "9e", 0.4474, 0, 0.5], ["O", "9e", 0.5913, 0, 0.5], ["O", "9e", 0.8558, 0, 0.5], ["O", "18f", 0.0254, 0.2125, 0.1824]]}}, "measured": ["Measured at 297 K: a = 9.520 Å and c = 7.544 Å (Klimin et al., Acta Crystallographica B, 2005; COD 2100206). The relaxed volume is 0.1% larger. In the measured cell, the relaxed fractional coordinates put every atom within 0.01 Å of its measured place."], "notes_on_the_results": {"notes": ["Relaxed GdFe₃(BO₃)₄: space group R32, 20 atoms in the primitive cell, 9.87 Å³ per atom, 4.71 g/cm³", "Neighbours: Gd has 6 O at 2.36 Å [distorted GdO₆ trigonal prism; 6 more O at 3.15 Å]. Fe has 6 O (2 at 1.96, 2 at 2.02 and 2 at 2.03 Å) [FeO₆ octahedron, angles 77 to 101°]. B1 and B2 have 3 O at 1.36 to 1.37 Å. O1 and O2 have 1 B at 1.37 Å and 2 Fe at 2.02 to 2.03 Å. O3 has 1 B at 1.36 Å, 1 Fe at 1.96 Å (B–O–Fe 132°) and 1 Gd at 2.36 Å. The shortest Fe–Fe distance is 3.17 Å and Gd–Fe 3.76 Å.", "Formation energy: −2.609 eV per atom, from hcp Gd (space group P6_3/mmc, antiferromagnetic in the lowest state that our search found in r²SCAN0, unlike the real metal), ferromagnetic bcc Fe (space group Im-3m), α-rhombohedral B (space group R-3m) and O₂ molecules.", "Magnetism: antiferromagnetic, with no net moment. Fe spins are opposed in all of the Fe–Fe pairs at 3.17 Å and in all at 4.36 Å. Gd spins are opposed in all of the Gd–Gd pairs at 6.04 Å and in none at 7.45 Å. The moments within atomic spheres, whose radii are about 0.4 of each atom's shortest bond and so grow with it, are Gd ±6.93, Fe ±4.14, O3 ±0.06 μB. r²SCAN searched the magnetic orders from ten collinear starts, and its best with opposed spins was then relaxed in r²SCAN0, as were parallel spins. In r²SCAN0 it lies 4.0 meV per Gd or Fe atom below them. In r²SCAN itself, the best order with opposed spins lies 27 meV per Gd or Fe atom below parallel spins.", "r²SCAN had relaxed the crystal to 10.03 Å³ per atom.", "Band gap (r²SCAN0): 5.28 eV, direct. That is in the zone of the magnetic cell, which is twice as large as the crystal's primitive cell and folds its bands. On this structure r²SCAN's gap is 1.93 eV, and its least direct gap is 1.96 eV."]}, "run_times": {"this_calculation": ["r²SCAN single point, 11 runs (spin-polarised): from 10 s (20 atoms, 28 k-points, light settings) to 23 s (40 atoms, 14 k-points, light settings) on 4 vCPUs (AMD EPYC), summing to 2.5 min.", "r²SCAN single point, 7 runs (spin-polarised): from 10 s (40 atoms, 16 k-points, light settings) to 29 s (40 atoms, 108 k-points) on 16 vCPUs, summing to 1.9 min.", "r²SCAN relaxation, 2 runs (spin-polarised): 10 s (20 atoms, 54 k-points, 6 steps) and 33 s (40 atoms, 3×3×3 k-mesh, 5 steps) on 16 vCPUs (AMD EPYC).", "r²SCAN0 single point, 2 runs (spin-polarised): 62 s (20 atoms, 32 k-points) and 2.0 min (40 atoms, 16 k-points) on 16 vCPUs.", "PBEsol+U single point, 2 runs (spin-polarised): 10 s (40 atoms, 9 k-points) and 16 s (20 atoms, 3×3×3 k-mesh) on 4 vCPUs.", "r²SCAN0 single point, 2 runs (spin-polarised): 2.2 min (20 atoms, 32 k-points) and 7.5 min (40 atoms, 16 k-points) on 16 vCPUs (Intel Xeon).", "r²SCAN0 relaxation, 2 runs (spin-polarised): 2.6 min (20 atoms, 32 k-points, 7 steps) and 7.4 min (40 atoms, 16 k-points, 6 steps) on 16 vCPUs.", "r²SCAN single point with band energies, 2 runs (40 atoms, 108 k-points, spin-polarised): 43 s (bands at 27 k-points) and 55 s (bands at 43 k-points) on 16 vCPUs.", "r²SCAN0 single point with band energies (40 atoms, 3×3×3 k-mesh, bands at 2 k-points, spin-polarised): 2.8 min on 16 vCPUs (AMD EPYC).", "Together these used 8.2 vCPU-hours."]}}